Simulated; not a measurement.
{"formula": "C22H26CdCl2N6O12", "space_group": "P-1", "property": "band gap", "method": {"name": "HSE06, without phonons or spin–orbit coupling, but for the values that name the coupling", "program": "dft", "known_error": ""}, "notes": ["HSE06's band edges were sought on its k-mesh, at points where the ground state's bands lie at or near their edges, and where its own levels pointed to a narrower gap. So a place that symmetry doesn't fix is usually taken from those bands, and is only rough.", "Coordinates of k are in the reciprocal axes of the conventional cell."], "values": {"band_gap_eV": 3.37, "gap_type": "indirect", "valence_top_at": "near k = (0.28, −0.37, 0.03)", "conduction_bottom_at": "zone-boundary point k = (0, 0, 0.5)", "least_direct_gap_eV": 3.41, "least_direct_gap_at": "near k = (0.06, 0.37, 0.52)", "band_gap_with_spin_orbit_eV": 3.37}, "structure": {"cell": {"a": 7.747, "b": 7.715, "c": 11.323, "alpha": 84.46, "beta": 78.94, "gamma": 79.59}, "sites": [["N", "2i", 0.0794, 0.0744, 0.7979], ["N", "2i", 0.2955, 0.4936, 0.8273], ["N", "2i", 0.4667, 0.7466, 0.2125], ["H", "2i", 0.0731, 0.333, 0.051], ["H", "2i", 0.0895, 0.6332, 0.4058], ["H", "2i", 0.1065, 0.6969, 0.1853], ["H", "2i", 0.1337, 0.6298, 0.926], ["H", "2i", 0.1207, 0.1639, 0.4536], ["H", "2i", 0.1617, 0.5957, 0.6882], ["H", "2i", 0.2719, 0.8539, 0.7651], ["H", "2i", 0.2758, 0.9573, 0.3556], ["H", "2i", 0.3393, 0.9021, 0.1011], ["H", "2i", 0.3571, 0.3949, 0.5382], ["H", "2i", 0.3946, 0.9101, 0.9611], ["H", "2i", 0.4357, 0.7737, 0.5735], ["H", "2i", 0.4461, 0.3659, 0.9508], ["Cd", "1a", 0, 0, 0], ["C", "2i", 0.0067, 0.749, 0.3725], ["C", "2i", 0.0183, 0.7837, 0.2488], ["C", "2i", 0.1103, 0.1378, 0.5501], ["C", "2i", 0.1946, 0.9664, 0.7234], ["C", "2i", 0.2178, 0.9921, 0.5978], ["C", "2i", 0.2715, 0.4986, 0.7128], ["C", "2i", 0.3485, 0.8682, 0.5245], ["C", "2i", 0.3637, 0.8642, 0.4042], ["C", "2i", 0.3788, 0.3871, 0.6304], ["C", "2i", 0.4265, 0.3707, 0.8582], ["C", "2i", 0.4873, 0.7386, 0.3289], ["O", "2i", 0.0284, 0.7019, 0.9735], ["O", "2i", 0.1446, 0.1975, 0.2572], ["O", "2i", 0.2496, 0.4251, 0.1238], ["O", "2i", 0.3002, 0.9543, 0.0259], ["O", "2i", 0.3097, 0.3884, 0.3233], ["O", "2i", 0.4546, 0.1792, 0.1824], ["Cl", "2i", 0.2897, 0.2975, 0.222]], "relaxed_in": "r²SCAN+rVV10", "starting_structure": "a measured one from the Crystallography Open Database"}, "ground_state": {"method": "r²SCAN+rVV10", "program": "dft", "energy_above_hull_meV_per_atom": 456, "band_gap_eV": 2.7, "magnetic_order": "none"}, "notes_on_the_results": {"notes": ["Spin–orbit coupling doesn't change the gap in r²SCAN on this structure, and so is taken not to change HSE06's.", "The remaining notes are on the crystal's structure and ground state.", "Its volume ends 9% smaller and its cell's b ends 7% shorter than in the measured structure from which it began. The calculation leaves out thermal and zero-point expansion."]}, "run_times": {"this_property": ["HSE06 single point with band energies (69 atoms, 18 k-points, bands at 8 k-points): 40 s on 32 vCPUs (AMD EPYC).", "r²SCAN single point, 2 runs (69 atoms): 11 s (18 k-points) and 33 s (75 k-points) on 16 vCPUs (AMD EPYC).", "r²SCAN single point with band energies, 2 runs (69 atoms, 18 k-points): 36 s (bands at 52 k-points) and 47 s (bands at 96 k-points) on 16 vCPUs.", "r²SCAN+SOC single point with band energies (69 atoms, 18 k-points, with a search for the band edges over many further k-points): 36 s on 16 vCPUs (AMD EPYC).", "Together these used 65 vCPU-minutes.", "Of these, the runs added for a study of the band edges with spin–orbit coupling (methods run: r²SCAN, r²SCAN+SOC) used 43 vCPU-minutes.", "A calculation may also rest on runs that weren't added for it."]}}